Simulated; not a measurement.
{"material": "Ti₃SiC₂ on AlGaAs₂(110)", "family": "semiconductors under one contact", "design": {"semiconductor": "AlGaAs2", "face": "(110)", "contact": "Ti3SiC2"}, "name": "Ti₃SiC₂ on AlGaAs₂(110)", "semiconductor": "AlGaAs2", "semiconductor_face": "(110)", "contact": "Ti3SiC2", "contact_structure": "MAX phase", "contact_space_group": "P6_3/mmc", "spin": "none, so any magnetic order is left out", "terminating_element": null, "segregated_element": null, "method": "Periodic cells of alternating semiconductor and contact, each with two interfaces and its own orientation of the contact, which takes the strain. The learned potential PET-MAD chose each cell's endings and arrangement. Our DFT code then relaxed all but the semiconductor's middle in r²SCAN (PAW, 480 eV). A barrier joins r²SCAN's Fermi level to the bulk's HSE06 band edges through the electrostatic potential in that middle, with spin–orbit coupling in the valence edge. It and the interface energy are means of the cell's two interfaces. The interface energy is against the bulk semiconductor and the strained contact, whose strain energy is the learned potential's, at the chemical potentials given, and against the pure element for any added atoms. A relaxation has settled once its forces are under 0.12 eV/Å and the next step promises under 0.03 eV, or once they are under 0.35 eV/Å and two steps have gained under 0.03 eV.", "check_against_measurements": {"summary": "The calculated electron barriers were compared with 84 published values, for cleanly laid metals and a few silicides on 16 semiconductors, and their difference between two semiconductors under one contact was 0.42 eV off (root mean square), or 0.38 eV without two partly finished cases. Diamond, SiC, GaN and ZnO were then set aside, as their barriers had been 0.6 to 1.2 eV off in separate checks of changing the contact, and on the other eleven it was 0.30 eV off, against 0.58 eV for predicting none, with barriers that were 0.16 eV too low on average, and nearly 0.4 eV on ZnS, ZnTe and CdTe. The difference between two contacts on one III–V crystal was worse than predicting none, and so was that between two nitrides or other such compounds on Si or Ge. On Ge, counting a later comparison, six of the seven contacts that were calculated under 0.35 eV measure 0.49 to 0.60. The ordered alloys, InAs, GaSb, AlSb, AlP, BP, BAs, BeTe, CdSe, the polar faces of CdS, compound contacts on any of these but Si and Ge, hole barriers, interface energies and the effect of changing the face are unchecked.", "properties": {"electron barrier": {"bar": "missed, with an error in a change of 0.42 eV, against a bar of 0.40 and 1.50 for predicting no change, once two partly finished cases are counted", "least_change_taken_as_resolved": "0.45 eV"}}, "failed": {"a barrier's change between two contacts on one III–V crystal": "an error in a change of 0.22 eV, against a bar of 0.40 and 0.17 for predicting no change", "a barrier's change between two nitrides or other such compounds on Si or Ge": "an error in a change of 0.36 eV, against a bar of 0.40 and 0.26 for predicting no change"}}, "notes": ["a negative interface energy may mean that the two crystals gain by reacting, or may come from a free chemical potential's being put in the middle of its range. The barrier is that of the arrangements found, and another search could give a different one", "arsenic's chemical potential is against its layers as r²SCAN relaxed them, which lie much further apart than in grey arsenic", "every interface is clean and at 0 K; the search lets the outer 3 to 4 Å of each crystal mix, which for a reactive metal can take up most or all of the contact, as that may be only 11 Å thick", "the search is short and can miss the lowest arrangement, and the barriers have no image lowering or band bending", "the k-mesh is shifted to leave out the zone's centre, so states at a band's very edge aren't sampled; a negative barrier means that the Fermi level lies in the band, and its size is rough", "VASP supplied the band edges' small steps from the k-mesh to the true extrema, and the spin–orbit shift", "AlGaAs₂ is an ordered crystal, which stands for the alloy with equal parts", "a parent compound's calculated gap is 0.2 to 0.4 eV too narrow, so this crystal's is probably narrower than the real alloy's"], "electron_barrier_eV": 0.69, "hole_barrier_eV": 1.05, "hse06_band_gap_eV": 1.74, "interface_energy_J_per_m2": -0.56, "values_are": "means over the cells", "cells_without_a_result": 0, "barrier_standard_error_eV": 0.17, "barrier_standard_error_is": "from these cells' scatter", "chemical_potentials_against_the_elements_eV": {"Al": -0.71, "Ga": -0.71, "As": -0.36, "Ti": -0.65, "Si": -1.95, "C": -0.97}, "cells": [{"contact_face": "(0001)", "contact_strains_percent": [4.0, -2.4], "area_angstrom2": 91.0, "formula": "C66Al26As55Ga27Si22Ti100", "electron_barrier_eV": 0.52, "hole_barrier_eV": 1.22, "interface_energy_J_per_m2": -0.51, "rough_electron_barriers_at_the_semiconductors_upper_and_lower_faces_from_the_field_in_its_middle_eV": [0.7, 0.35], "depth_of_the_deepest_atom_whose_bonding_differs_from_the_bulks_angstrom": 3.9, "k_mesh": [4, 2, 1], "largest_force_eV_per_angstrom": 0.048, "relaxation_settled": true, "thickest_mixed_layer_angstrom": 0.6, "contact_atoms": 188, "contact_atoms_over_3.6_angstrom_from_the_semiconductors": 145, "structure_from_the_learned_potential": {"lattice_angstrom": [[8.029, 0.0, 0.0], [0.0, 11.333, 0.0], [0.479, -3.441, 51.38]], "species": ["Ti", "Ti", "Ti", "Ti", "Ti", "Ti", "Ti", "Ti", "Ti", "Ti", "Ti", "C", "C", "C", "C", "C", "C", "C", "C", "C", "C", "C", "Ti", "Ti", "Ti", "Ti", "Ti", "Ti", "Ti", "Ti", "Ti", "Ti", "Ti", "As", "As", "As", "As", "Al", "As", "Al", "As", "Ga", "Ga", "Ti", "Ga", "Al", "Al", "Al", "As", "Al", "As", "As", "As", "Ga", "As", "Ga", "As", "Ga", "As", "Ga", "As", "Al", "Al", "Al", "Al", "As", "As", "As", "As", "Ga", "As", "Ga", "As", "Ga", "As", "Ga", "As", "Al", "Al", "Al", "Al", "As", "As", "As", "As", "Ga", "As", "Ga", "As", "Ga", "As", "Ga", "As", "Al", "Al", "Al", "Al", "As", "As", "As", "As", "Ga", "As", "Ga", "As", "Ga", "As", "Ga", "As", "As", "As", "As", "As", "Al", "Al", "Al", "Al", "Ga", "Ga", "As", "Ga", "Ga", "As", "As", "As", "As", "As", "As", "As", "Al", "Al", "Al", "Al", "Ga", "Ga", "Ga", "As", "Ga", "As", "As", "As", "As", "Ti", "Ti", "Ti", "Ti", "Ti", "Ti", "Ti", "Ti", "Ti", "Ti", "Ti", "C", "C", "C", "C", "C", "C", "C", "C", "C", "C", "C", "Ti", "Ti", "Ti", "Ti", "Ti", "Ti", "Ti", "Ti", "Ti", "Ti", "Ti", "C", "C", "C", "C", "C", "C", "C", "C", "C", "C", "C", "Ti", "Ti", "Ti", "Ti", "Ti", "Ti", "Ti", "Ti", "Ti", "Ti", "Ti", "Si", "Si", "Si", "Si", "Si", "Si", "Si", "Si", "Si", "Si", "Si", "Ti", "Ti", "Ti", "Ti", "Ti", "Ti", "Ti", "Ti", "Ti", "Ti", "Ti", "C", "C", "C", "C", "C", "C", "C", "C", "C", "C", "C", "Ti", "Ti", "Ti", "Ti", "Ti", "Ti", "Ti", "Ti", "Ti", "Ti", "Ti", "C", "C", "C", "C", "C", "C", "C", "C", "C", "C", "C", "Ti", "Ti", "Ti", "Ti", "Ti", "Ti", "Ti", "Ti", "Ti", "Ti", "Ti", "Si", "Si", "Si", "Si", "Si", "Si", "Si", "Si", "Si", "Si", "Si", "Ti", "Ti", "Ti", "Ti", "Ti", "Ti", "Ti", "Ti", "Ti", "Ti", "Ti", "C", "C", "C", "C", "C", "C", "C", "C", "C", "C", "C"], "cartesian_positions_angstrom": [[0.682, 0.402, -15.068], [6.542, 2.465, -15.038], [3.602, 1.421, -15.044], [5.781, 10.687, -15.038], [7.979, 8.604, -15.018], [2.893, 9.645, -15.026], [4.334, 4.529, -14.983], [5.056, 7.59, -14.969], [1.421, 3.487, -14.988], [7.272, 5.539, -14.966], [2.148, 6.552, -14.947], [2.406, 11.371, -13.843], [7.464, 10.347, -13.793], [5.307, 1.084, -13.775], [0.223, 2.1, -13.729], [6.076, 4.186, -13.699], [6.776, 7.242, -13.691], [3.113, 3.134, -13.708], [1.671, 8.264, -13.682], [4.561, 9.3, -13.652], [0.937, 5.196, -13.622], [3.84, 6.225, -13.602], [1.148, 10.048, -12.798], [4.876, 2.804, -12.723], [7.004, 0.748, -12.694], [4.121, 11.072, -12.651], [1.946, 1.664, -12.654], [6.302, 8.976, -12.627], [5.593, 5.88, -12.604], [7.774, 3.762, -12.574], [3.342, 7.944, -12.556], [2.623, 4.789, -12.56], [0.434, 6.954, -12.536], [5.99, 10.714, -10.768], [2.335, 10.859, -10.764], [6.418, 2.499, -10.646], [1.464, 2.965, -10.518], [0.128, 8.982, -10.529], [5.823, 7.364, -10.417], [3.787, 2.078, -10.45], [2.05, 6.961, -10.336], [4.126, 5.235, -10.318], [7.881, 5.346, -10.321], [0.154, 0.524, -10.13], [4.212, 11.403, -9.215], [1.969, 8.328, -8.117], [6.078, 8.391, -8.082], [6.064, 2.862, -8.1], [0.045, 9.889, -8.151], [1.95, 2.993, -8.03], [4.058, 4.266, -8.056], [7.965, 4.404, -8.016], [4.014, 9.612, -7.738], [8.029, 0.0, -6.022], [6.022, 7.089, -6.022], [8.029, 5.667, -6.022], [6.022, 1.422, -6.022], [4.015, 0.0, -6.022], [2.007, 7.089, -6.022], [4.015, 5.667, -6.022], [2.007, 1.422, -6.022], [6.022, 8.5, -4.015], [6.022, 2.833, -4.015], [2.007, 8.5, -4.015], [2.007, 2.833, -4.015], [8.029, 9.911, -4.015], [8.029, 4.245, -4.015], [4.015, 9.911, -4.015], [4.015, 4.245, -4.015], [8.029, 0.0, -2.007], [6.022, 7.089, -2.007], [8.029, 5.667, -2.007], [6.022, 1.422, -2.007], [4.015, 0.0, -2.007], [2.007, 7.089, -2.007], [4.015, 5.667, -2.007], [2.007, 1.422, -2.007], [6.022, 8.5, 0.0], [6.022, 2.833, 0.0], [2.007, 8.5, 0.0], [2.007, 2.833, 0.0], [8.029, 9.911, 0.0], [8.029, 4.245, 0.0], [4.015, 9.911, 0.0], [4.015, 4.245, 0.0], [8.029, 0.0, 2.007], [6.022, 7.089, 2.007], [8.029, 5.667, 2.007], [6.022, 1.422, 2.007], [4.015, 0.0, 2.007], [2.007, 7.089, 2.007], [4.015, 5.667, 2.007], [2.007, 1.422, 2.007], [6.022, 8.5, 4.015], [6.022, 2.833, 4.015], [2.007, 8.5, 4.015], [2.007, 2.833, 4.015], [8.029, 9.911, 4.015], [8.029, 4.245, 4.015], [4.015, 9.911, 4.015], [4.015, 4.245, 4.015], [8.029, 0.0, 6.022], [6.022, 7.089, 6.022], [8.029, 5.667, 6.022], [6.022, 1.422, 6.022], [4.015, 0.0, 6.022], [2.007, 7.089, 6.022], [4.015, 5.667, 6.022], [2.007, 1.422, 6.022], [0.001, 4.166, 7.992], [3.988, 4.202, 8.0], [0.008, 9.953, 8.044], [4.015, 9.933, 8.048], [6.036, 8.545, 8.0], [2.002, 8.528, 8.016], [5.998, 2.798, 8.054], [2.005, 2.76, 8.08], [4.027, 5.729, 9.891], [0.023, 5.65, 9.905], [6.063, 7.031, 9.912], [7.98, 11.343, 10.082], [4.007, 11.322, 10.088], [1.978, 7.083, 9.989], [5.992, 1.437, 10.141], [2.0, 1.398, 10.192], [4.122, 4.424, 11.906], [3.974, 9.606, 11.898], [0.046, 4.315, 11.939], [7.823, 9.818, 12.006], [5.974, 8.238, 11.99], [2.128, 3.042, 12.044], [1.834, 8.42, 12.033], [6.076, 2.941, 12.094], [3.808, 5.446, 14.117], [0.053, 5.24, 14.18], [7.396, 10.802, 14.211], [1.768, 7.196, 14.191], [4.166, 9.949, 14.251], [6.045, 7.208, 14.301], [6.347, 2.16, 14.401], [2.508, 2.952, 14.46], [1.933, 11.298, 14.487], [2.126, 4.851, 16.281], [7.962, 6.906, 16.297], [4.344, 2.802, 16.317], [5.783, 8.994, 16.329], [7.234, 3.785, 16.394], [1.414, 1.742, 16.399], [5.078, 5.912, 16.398], [2.856, 7.957, 16.399], [6.467, 0.713, 16.447], [0.69, 10.055, 16.448], [3.534, 11.006, 16.5], [7.495, 8.614, 17.404], [3.839, 4.502, 17.412], [6.781, 5.538, 17.424], [4.581, 7.604, 17.428], [0.922, 3.489, 17.433], [1.652, 6.569, 17.425], [3.121, 1.449, 17.461], [0.179, 0.39, 17.492], [5.296, 10.674, 17.497], [2.375, 9.637, 17.514], [6.024, 2.444, 17.516], [0.448, 5.202, 18.722], [2.634, 3.157, 18.732], [6.289, 7.259, 18.726], [3.353, 6.212, 18.729], [5.542, 4.162, 18.735], [1.158, 8.27, 18.742], [6.998, 10.325, 18.764], [4.813, 1.083, 18.768], [7.735, 2.104, 18.765], [4.101, 9.301, 18.765], [1.886, 11.379, 18.798], [5.798, 8.961, 20.043], [2.871, 7.929, 20.034], [7.984, 6.904, 20.027], [6.522, 0.727, 20.055], [3.602, 11.028, 20.058], [0.681, 9.994, 20.052], [7.254, 3.825, 20.032], [4.331, 2.798, 20.043], [1.416, 1.767, 20.049], [5.064, 5.88, 20.022], [2.146, 4.854, 20.026], [7.508, 8.62, 21.138], [4.585, 7.589, 21.126], [1.667, 6.566, 21.128], [0.202, 0.386, 21.149], [5.315, 10.687, 21.148], [2.396, 9.65, 21.142], [0.936, 3.485, 21.13], [6.045, 2.456, 21.139], [3.125, 1.422, 21.144], [6.775, 5.539, 21.118], [3.858, 4.516, 21.128], [7.066, 10.344, 23.16], [4.144, 9.303, 23.159], [1.226, 8.281, 23.159], [7.794, 2.131, 23.157], [4.88, 1.089, 23.158], [1.958, 11.38, 23.159], [0.482, 5.212, 23.155], [5.605, 4.194, 23.155], [2.682, 3.162, 23.156], [6.324, 7.25, 23.156], [3.41, 6.24, 23.156], [7.506, 8.627, 25.176], [4.586, 7.598, 25.182], [1.666, 6.57, 25.18], [0.206, 0.388, 25.169], [5.316, 10.689, 25.171], [2.396, 9.658, 25.175], [0.936, 3.483, 25.174], [6.046, 2.452, 25.171], [3.126, 1.42, 25.169], [6.776, 5.542, 25.182], [3.856, 4.513, 25.176], [5.796, 8.97, 26.277], [2.875, 7.94, 26.28], [7.985, 6.911, 26.28], [6.525, 0.727, 26.269], [3.605, 11.03, 26.271], [0.685, 9.999, 26.273], [7.256, 3.82, 26.275], [4.335, 2.79, 26.27], [1.416, 1.758, 26.269], [5.065, 5.88, 26.28], [2.146, 4.851, 26.276], [7.009, 10.344, 27.561], [4.088, 9.315, 27.565], [1.169, 8.286, 27.568], [7.739, 2.102, 27.555], [4.819, 1.071, 27.554], [1.898, 11.374, 27.558], [0.439, 5.195, 27.563], [5.548, 4.164, 27.559], [2.628, 3.133, 27.556], [6.278, 7.256, 27.568], [3.358, 6.226, 27.566], [7.493, 8.628, 28.857], [4.572, 7.596, 28.858], [1.653, 6.565, 28.855], [0.193, 0.385, 28.846], [5.303, 10.688, 28.849], [2.383, 9.657, 28.855], [0.922, 3.474, 28.843], [6.032, 2.445, 28.84], [3.112, 1.415, 28.841], [6.762, 5.534, 28.85], [3.842, 4.504, 28.846], [5.781, 8.972, 29.957], [2.861, 7.938, 29.96], [7.97, 6.905, 29.954], [6.511, 0.733, 29.941], [3.592, 11.038, 29.945], [0.672, 10.006, 29.955], [7.24, 3.814, 29.942], [4.321, 2.787, 29.937], [1.402, 1.761, 29.94], [5.051, 5.872, 29.951], [2.13, 4.842, 29.946], [6.937, 10.359, 31.965], [4.02, 9.323, 31.964], [1.092, 8.263, 31.963], [7.687, 2.089, 31.972], [4.768, 1.076, 31.97], [1.85, 11.39, 31.967], [0.38, 5.141, 31.97], [5.491, 4.111, 31.972], [2.588, 3.097, 31.973], [6.215, 7.217, 31.966], [3.298, 6.164, 31.967], [5.777, 8.975, 33.963], [2.857, 7.93, 33.955], [7.966, 6.895, 33.973], [6.509, 0.739, 33.998], [3.591, 11.044, 33.987], [0.67, 10.011, 33.965], [7.236, 3.804, 34.004], [4.32, 2.782, 34.016], [1.402, 1.76, 34.006], [5.048, 5.858, 33.984], [2.131, 4.829, 33.998], [7.484, 8.627, 35.052], [4.567, 7.587, 35.051], [1.65, 6.55, 35.064], [0.197, 0.391, 35.091], [5.304, 10.699, 35.078], [2.379, 9.665, 35.055], [0.924, 3.462, 35.108], [6.032, 2.443, 35.116], [3.112, 1.416, 35.111], [6.753, 5.517, 35.088], [3.84, 4.485, 35.104]]}, "structure_relaxed_in_r2scan": {"lattice_angstrom": [[8.029, 0.0, 0.0], [0.0, 11.333, 0.0], [0.461, -3.421, 51.35]], "species": ["Ti", "Ti", "Ti", "Ti", "Ti", "Ti", "Ti", "Ti", "Ti", "Ti", "Ti", "C", "C", "C", "C", "C", "C", "C", "C", "C", "C", "C", "Ti", "Ti", "Ti", "Ti", "Ti", "Ti", "Ti", "Ti", "Ti", "Ti", "Ti", "As", "As", "As", "As", "Al", "As", "Al", "As", "Ga", "Ga", "Ti", "Ga", "Al", "Al", "Al", "As", "Al", "As", "As", "As", "Ga", "As", "Ga", "As", "Ga", "As", "Ga", "As", "Al", "Al", "Al", "Al", "As", "As", "As", "As", "Ga", "As", "Ga", "As", "Ga", "As", "Ga", "As", "Al", "Al", "Al", "Al", "As", "As", "As", "As", "Ga", "As", "Ga", "As", "Ga", "As", "Ga", "As", "Al", "Al", "Al", "Al", "As", "As", "As", "As", "Ga", "As", "Ga", "As", "Ga", "As", "Ga", "As", "As", "As", "As", "As", "Al", "Al", "Al", "Al", "Ga", "Ga", "As", "Ga", "Ga", "As", "As", "As", "As", "As", "As", "As", "Al", "Al", "Al", "Al", "Ga", "Ga", "Ga", "As", "Ga", "As", "As", "As", "As", "Ti", "Ti", "Ti", "Ti", "Ti", "Ti", "Ti", "Ti", "Ti", "Ti", "Ti", "C", "C", "C", "C", "C", "C", "C", "C", "C", "C", "C", "Ti", "Ti", "Ti", "Ti", "Ti", "Ti", "Ti", "Ti", "Ti", "Ti", "Ti", "C", "C", "C", "C", "C", "C", "C", "C", "C", "C", "C", "Ti", "Ti", "Ti", "Ti", "Ti", "Ti", "Ti", "Ti", "Ti", "Ti", "Ti", "Si", "Si", "Si", "Si", "Si", "Si", "Si", "Si", "Si", "Si", "Si", "Ti", "Ti", "Ti", "Ti", "Ti", "Ti", "Ti", "Ti", "Ti", "Ti", "Ti", "C", "C", "C", "C", "C", "C", "C", "C", "C", "C", "C", "Ti", "Ti", "Ti", "Ti", "Ti", "Ti", "Ti", "Ti", "Ti", "Ti", "Ti", "C", "C", "C", "C", "C", "C", "C", "C", "C", "C", "C", "Ti", "Ti", "Ti", "Ti", "Ti", "Ti", "Ti", "Ti", "Ti", "Ti", "Ti", "Si", "Si", "Si", "Si", "Si", "Si", "Si", "Si", "Si", "Si", "Si", "Ti", "Ti", "Ti", "Ti", "Ti", "Ti", "Ti", "Ti", "Ti", "Ti", "Ti", "C", "C", "C", "C", "C", "C", "C", "C", "C", "C", "C"], "cartesian_positions_angstrom": [[0.706, 0.38, -15.063], [6.559, 2.446, -15.04], [3.624, 1.398, -15.047], [5.806, 10.674, -15.036], [7.997, 8.592, -15.012], [2.91, 9.628, -15.023], [4.356, 4.507, -14.981], [5.084, 7.571, -14.971], [1.439, 3.46, -14.983], [7.288, 5.518, -14.959], [2.166, 6.534, -14.955], [2.417, 11.345, -13.832], [7.493, 10.32, -13.788], [5.331, 1.074, -13.779], [0.236, 2.081, -13.736], [6.084, 4.162, -13.687], [6.793, 7.216, -13.668], [3.129, 3.113, -13.701], [1.692, 8.254, -13.685], [4.576, 9.284, -13.655], [0.955, 5.171, -13.65], [3.868, 6.206, -13.61], [1.167, 10.023, -12.77], [4.883, 2.769, -12.722], [7.03, 0.728, -12.705], [4.134, 11.057, -12.66], [1.95, 1.629, -12.664], [6.318, 8.974, -12.629], [5.605, 5.857, -12.574], [7.786, 3.739, -12.58], [3.37, 7.924, -12.568], [2.643, 4.773, -12.562], [0.473, 6.911, -12.564], [6.039, 10.704, -10.774], [2.392, 10.818, -10.754], [6.416, 2.499, -10.656], [1.484, 2.96, -10.53], [0.078, 8.955, -10.519], [5.789, 7.372, -10.378], [3.779, 1.973, -10.51], [1.968, 7.002, -10.317], [4.077, 5.191, -10.323], [7.782, 5.346, -10.346], [0.222, 0.554, -10.162], [4.272, 11.378, -9.203], [1.957, 8.336, -8.129], [6.091, 8.403, -8.082], [6.024, 2.837, -8.106], [0.051, 9.918, -8.117], [1.938, 3.011, -8.035], [4.042, 4.273, -8.037], [7.932, 4.39, -8.018], [4.016, 9.598, -7.708], [8.029, 0.0, -6.022], [6.022, 7.089, -6.022], [8.029, 5.667, -6.022], [6.022, 1.422, -6.022], [4.015, 0.0, -6.022], [2.007, 7.089, -6.022], [4.015, 5.667, -6.022], [2.007, 1.422, -6.022], [6.022, 8.5, -4.015], [6.022, 2.833, -4.015], [2.007, 8.5, -4.015], [2.007, 2.833, -4.015], [8.029, 9.911, -4.015], [8.029, 4.245, -4.015], [4.015, 9.911, -4.015], [4.015, 4.245, -4.015], [8.029, 0.0, -2.007], [6.022, 7.089, -2.007], [8.029, 5.667, -2.007], [6.022, 1.422, -2.007], [4.015, 0.0, -2.007], [2.007, 7.089, -2.007], [4.015, 5.667, -2.007], [2.007, 1.422, -2.007], [6.022, 8.5, 0.0], [6.022, 2.833, 0.0], [2.007, 8.5, 0.0], [2.007, 2.833, 0.0], [8.029, 9.911, 0.0], [8.029, 4.245, 0.0], [4.015, 9.911, 0.0], [4.015, 4.245, 0.0], [8.029, 0.0, 2.007], [6.022, 7.089, 2.007], [8.029, 5.667, 2.007], [6.022, 1.422, 2.007], [4.015, 0.0, 2.007], [2.007, 7.089, 2.007], [4.015, 5.667, 2.007], [2.007, 1.422, 2.007], [6.022, 8.5, 4.015], [6.022, 2.833, 4.015], [2.007, 8.5, 4.015], [2.007, 2.833, 4.015], [8.029, 9.911, 4.015], [8.029, 4.245, 4.015], [4.015, 9.911, 4.015], [4.015, 4.245, 4.015], [8.029, 0.0, 6.022], [6.022, 7.089, 6.022], [8.029, 5.667, 6.022], [6.022, 1.422, 6.022], [4.015, 0.0, 6.022], [2.007, 7.089, 6.022], [4.015, 5.667, 6.022], [2.007, 1.422, 6.022], [0.001, 4.176, 7.985], [3.984, 4.219, 8.002], [0.004, 9.966, 8.043], [4.013, 9.946, 8.045], [6.033, 8.554, 8.006], [2.0, 8.539, 8.02], [5.994, 2.81, 8.061], [2.005, 2.766, 8.087], [4.012, 5.749, 9.904], [0.019, 5.662, 9.903], [6.058, 7.043, 9.911], [7.966, 11.349, 10.095], [4.007, 11.31, 10.112], [1.966, 7.11, 9.996], [5.979, 1.446, 10.132], [1.998, 1.395, 10.186], [4.108, 4.432, 11.913], [3.98, 9.618, 11.92], [0.038, 4.324, 11.923], [7.812, 9.844, 12.026], [5.977, 8.234, 12.014], [2.113, 3.045, 12.042], [1.827, 8.458, 12.061], [6.066, 2.95, 12.102], [3.809, 5.437, 14.142], [0.082, 5.212, 14.192], [7.304, 10.789, 14.246], [1.761, 7.238, 14.203], [4.28, 10.042, 14.268], [6.046, 7.253, 14.336], [6.283, 2.197, 14.417], [2.407, 3.026, 14.474], [1.967, 11.299, 14.478], [2.144, 4.833, 16.327], [7.965, 6.902, 16.316], [4.364, 2.808, 16.352], [5.78, 9.0, 16.345], [7.234, 3.788, 16.412], [1.435, 1.737, 16.422], [5.079, 5.891, 16.412], [2.87, 7.955, 16.39], [6.477, 0.714, 16.452], [0.7, 10.053, 16.435], [3.553, 10.994, 16.501], [7.502, 8.621, 17.405], [3.844, 4.496, 17.442], [6.791, 5.54, 17.433], [4.593, 7.592, 17.434], [0.932, 3.485, 17.451], [1.674, 6.576, 17.419], [3.131, 1.441, 17.465], [0.19, 0.38, 17.488], [5.31, 10.679, 17.502], [2.378, 9.642, 17.508], [6.036, 2.442, 17.517], [0.453, 5.194, 18.736], [2.642, 3.146, 18.755], [6.294, 7.259, 18.736], [3.36, 6.215, 18.745], [5.548, 4.156, 18.76], [1.164, 8.265, 18.749], [7.006, 10.321, 18.773], [4.825, 1.077, 18.783], [7.739, 2.097, 18.776], [4.102, 9.303, 18.778], [1.893, 11.371, 18.812], [5.799, 8.958, 20.034], [2.875, 7.926, 20.019], [7.987, 6.901, 20.014], [6.523, 0.717, 20.055], [3.604, 11.022, 20.056], [0.681, 9.987, 20.044], [7.258, 3.82, 20.03], [4.331, 2.789, 20.045], [1.416, 1.754, 20.046], [5.066, 5.872, 20.017], [2.148, 4.848, 20.022], [7.507, 8.611, 21.13], [4.588, 7.582, 21.117], [1.665, 6.555, 21.12], [0.205, 0.374, 21.149], [5.315, 10.671, 21.145], [2.394, 9.634, 21.132], [0.941, 3.474, 21.126], [6.047, 2.445, 21.135], [3.127, 1.414, 21.149], [6.78, 5.536, 21.11], [3.861, 4.512, 21.131], [7.058, 10.326, 23.157], [4.106, 9.276, 23.158], [1.219, 8.267, 23.155], [7.776, 2.125, 23.154], [4.881, 1.082, 23.158], [1.939, 11.348, 23.158], [0.473, 5.207, 23.149], [5.61, 4.187, 23.153], [2.676, 3.158, 23.152], [6.308, 7.238, 23.154], [3.396, 6.264, 23.152], [7.503, 8.613, 25.177], [4.585, 7.587, 25.188], [1.663, 6.559, 25.182], [0.204, 0.375, 25.17], [5.315, 10.672, 25.171], [2.392, 9.642, 25.186], [0.936, 3.47, 25.174], [6.044, 2.44, 25.176], [3.124, 1.408, 25.166], [6.776, 5.533, 25.184], [3.857, 4.506, 25.171], [5.793, 8.964, 26.279], [2.872, 7.932, 26.285], [7.983, 6.905, 26.283], [6.521, 0.72, 26.268], [3.603, 11.024, 26.268], [0.681, 9.993, 26.274], [7.254, 3.815, 26.273], [4.331, 2.785, 26.266], [1.414, 1.752, 26.266], [5.063, 5.874, 26.28], [2.144, 4.846, 26.272], [7.011, 10.34, 27.556], [4.091, 9.311, 27.561], [1.17, 8.281, 27.563], [7.741, 2.097, 27.547], [4.819, 1.067, 27.546], [1.9, 11.372, 27.552], [0.441, 5.189, 27.556], [5.55, 4.16, 27.553], [2.63, 3.13, 27.548], [6.28, 7.252, 27.563], [3.36, 6.219, 27.561], [7.498, 8.629, 28.845], [4.58, 7.594, 28.847], [1.659, 6.564, 28.843], [0.199, 0.385, 28.832], [5.308, 10.688, 28.835], [2.389, 9.66, 28.842], [0.928, 3.474, 28.828], [6.038, 2.445, 28.824], [3.117, 1.416, 28.827], [6.766, 5.533, 28.837], [3.847, 4.504, 28.832], [5.786, 8.975, 29.944], [2.868, 7.942, 29.943], [7.975, 6.906, 29.936], [6.516, 0.738, 29.923], [3.598, 11.043, 29.93], [0.679, 10.009, 29.943], [7.246, 3.817, 29.927], [4.328, 2.789, 29.921], [1.407, 1.765, 29.928], [5.055, 5.872, 29.94], [2.134, 4.842, 29.931], [6.961, 10.379, 31.948], [4.037, 9.34, 31.948], [1.124, 8.268, 31.947], [7.699, 2.098, 31.957], [4.799, 1.096, 31.956], [1.874, 11.406, 31.952], [0.39, 5.149, 31.957], [5.514, 4.107, 31.958], [2.612, 3.104, 31.959], [6.241, 7.214, 31.951], [3.3, 6.171, 31.952], [5.782, 8.98, 33.946], [2.865, 7.938, 33.94], [7.969, 6.898, 33.964], [6.515, 0.75, 33.988], [3.596, 11.053, 33.974], [0.676, 10.018, 33.948], [7.245, 3.804, 33.996], [4.325, 2.787, 34.002], [1.407, 1.763, 33.992], [5.051, 5.858, 33.97], [2.135, 4.826, 33.986], [7.496, 8.631, 35.033], [4.576, 7.59, 35.037], [1.655, 6.553, 35.047], [0.199, 0.392, 35.079], [5.309, 10.702, 35.059], [2.387, 9.667, 35.042], [0.929, 3.468, 35.103], [6.037, 2.445, 35.11], [3.116, 1.42, 35.103], [6.758, 5.52, 35.078], [3.847, 4.493, 35.094]]}}, {"contact_face": "(0001)", "contact_strains_percent": [6.7, -1.8], "area_angstrom2": 68.3, "formula": "C48Al21As47Ga24Si16Ti72", "electron_barrier_eV": 0.86, "hole_barrier_eV": 0.88, "interface_energy_J_per_m2": -0.61, "rough_electron_barriers_at_the_semiconductors_upper_and_lower_faces_from_the_field_in_its_middle_eV": [0.81, 0.91], "k_mesh": [6, 2, 1], "largest_force_eV_per_angstrom": 0.115, "relaxation_settled": true, "thickest_mixed_layer_angstrom": 0.0, "contact_atoms": 136, "contact_atoms_over_3.6_angstrom_from_the_semiconductors": 107, "structure_from_the_learned_potential": {"lattice_angstrom": [[0.0, 5.667, 0.0], [-12.044, 0.0, 0.0], [-1.122, 0.004, 54.76]], "species": ["Ti", "Ti", "Ti", "Ti", "Ti", "Ti", "Ti", "Ti", "C", "C", "C", "C", "C", "C", "C", "C", "Ti", "Ti", "Ti", "Ti", "Ti", "Ti", "Ti", "Ti", "As", "As", "As", "As", "Ga", "Ga", "Ga", "Al", "Al", "Al", "As", "As", "As", "As", "As", "As", "Ga", "Ga", "Ga", "Al", "Al", "Al", "As", "As", "As", "Ga", "As", "Ga", "As", "Ga", "As", "Al", "Al", "Al", "As", "As", "As", "Ga", "As", "Ga", "As", "Ga", "As", "Al", "Al", "Al", "As", "As", "As", "Ga", "As", "Ga", "As", "Ga", "As", "Al", "Al", "Al", "As", "As", "As", "Ga", "As", "Ga", "As", "Ga", "As", "As", "As", "As", "Al", "Al", "Al", "Ga", "Ga", "Ga", "As", "As", "As", "As", "As", "As", "Al", "Al", "Al", "Ga", "Ga", "Ga", "As", "As", "As", "As", "Ti", "Ti", "Ti", "Ti", "Ti", "Ti", "Ti", "Ti", "C", "C", "C", "C", "C", "C", "C", "C", "Ti", "Ti", "Ti", "Ti", "Ti", "Ti", "Ti", "Ti", "C", "C", "C", "C", "C", "C", "C", "C", "Ti", "Ti", "Ti", "Ti", "Ti", "Ti", "Ti", "Ti", "Si", "Si", "Si", "Si", "Si", "Si", "Si", "Si", "Ti", "Ti", "Ti", "Ti", "Ti", "Ti", "Ti", "Ti", "C", "C", "C", "C", "C", "C", "C", "C", "Ti", "Ti", "Ti", "Ti", "Ti", "Ti", "Ti", "Ti", "C", "C", "C", "C", "C", "C", "C", "C", "Ti", "Ti", "Ti", "Ti", "Ti", "Ti", "Ti", "Ti", "Si", "Si", "Si", "Si", "Si", "Si", "Si", "Si", "Ti", "Ti", "Ti", "Ti", "Ti", "Ti", "Ti", "Ti", "C", "C", "C", "C", "C", "C", "C", "C"], "cartesian_positions_angstrom": [[-1.906, 4.812, -18.686], [-10.917, 4.814, -18.662], [-3.416, 2.0, -18.644], [-0.388, 2.001, -18.659], [-9.413, 1.992, -18.61], [-4.921, 4.817, -18.599], [-6.421, 2.002, -18.58], [-7.919, 4.815, -18.575], [-0.392, 3.869, -17.422], [-1.882, 1.06, -17.414], [-10.934, 1.068, -17.377], [-3.411, 3.876, -17.344], [-4.899, 1.076, -17.303], [-9.429, 3.865, -17.302], [-7.928, 1.063, -17.267], [-6.425, 3.876, -17.255], [-0.409, 5.702, -16.403], [-10.935, 2.946, -16.318], [-3.321, 5.799, -16.315], [-1.925, 2.96, -16.326], [-9.495, 5.767, -16.268], [-6.392, 5.785, -16.236], [-4.9, 2.932, -16.208], [-7.933, 2.914, -16.181], [-1.701, 4.786, -14.449], [-3.237, 1.823, -14.316], [-9.859, 1.734, -14.232], [-6.437, 1.831, -14.196], [-11.169, 4.92, -14.162], [-7.985, 5.213, -14.106], [-4.678, 5.284, -14.092], [-2.085, 3.055, -12.424], [-6.09, 2.806, -11.942], [-9.896, 2.69, -11.94], [-11.853, 4.078, -11.957], [-4.172, 4.286, -11.938], [-8.032, 4.262, -11.888], [-2.001, 1.508, -10.266], [-6.036, 1.399, -9.974], [-10.022, 1.334, -9.962], [-0.045, 5.667, -10.071], [-3.977, 5.744, -10.0], [-8.017, 5.651, -9.894], [-1.997, 2.78, -8.111], [-10.074, 2.839, -8.019], [-5.989, 2.854, -8.005], [-0.032, 4.253, -8.047], [-3.976, 4.253, -8.04], [-8.03, 4.191, -7.969], [-8.029, 0.0, -6.022], [-10.037, 1.422, -6.022], [-4.015, 0.0, -6.022], [-6.022, 1.422, -6.022], [0.0, 0.0, -6.022], [-2.007, 1.422, -6.022], [-10.037, 2.833, -4.015], [-6.022, 2.833, -4.015], [-2.007, 2.833, -4.015], [-8.029, 4.245, -4.015], [-4.015, 4.245, -4.015], [0.0, 4.245, -4.015], [-8.029, 0.0, -2.007], [-10.037, 1.422, -2.007], [-4.015, 0.0, -2.007], [-6.022, 1.422, -2.007], [0.0, 0.0, -2.007], [-2.007, 1.422, -2.007], [-10.037, 2.833, 0.0], [-6.022, 2.833, 0.0], [-2.007, 2.833, 0.0], [-8.029, 4.245, 0.0], [-4.015, 4.245, 0.0], [0.0, 4.245, 0.0], [-8.029, 0.0, 2.007], [-10.037, 1.422, 2.007], [-4.015, 0.0, 2.007], [-6.022, 1.422, 2.007], [0.0, 0.0, 2.007], [-2.007, 1.422, 2.007], [-10.037, 2.833, 4.015], [-6.022, 2.833, 4.015], [-2.007, 2.833, 4.015], [-8.029, 4.245, 4.015], [-4.015, 4.245, 4.015], [0.0, 4.245, 4.015], [-8.029, 0.0, 6.022], [-10.037, 1.422, 6.022], [-4.015, 0.0, 6.022], [-6.022, 1.422, 6.022], [0.0, 0.0, 6.022], [-2.007, 1.422, 6.022], [-0.003, 4.204, 7.985], [-4.038, 4.243, 8.039], [-8.013, 4.243, 8.039], [-2.029, 2.836, 8.018], [-10.022, 2.836, 8.019], [-6.026, 2.799, 8.077], [-0.005, 5.642, 9.936], [-4.0, 5.695, 10.02], [-8.056, 5.694, 10.022], [-1.98, 1.386, 10.001], [-10.073, 1.387, 10.003], [-6.027, 1.437, 10.172], [-0.006, 4.23, 11.935], [-3.864, 4.214, 11.962], [-8.19, 4.217, 11.966], [-10.12, 2.751, 12.006], [-1.934, 2.748, 12.005], [-6.029, 3.024, 12.103], [-0.007, 5.186, 14.143], [-3.3, 5.0, 14.22], [-8.754, 5.012, 14.222], [-1.808, 1.659, 14.247], [-10.251, 1.663, 14.25], [-6.026, 5.207, 14.478], [-6.022, 2.509, 14.498], [-0.009, 1.062, 16.267], [-1.563, 3.833, 16.285], [-10.497, 3.832, 16.287], [-7.476, 3.934, 16.419], [-4.585, 3.937, 16.42], [-3.053, 1.043, 16.414], [-9.012, 1.039, 16.418], [-6.034, 1.06, 16.546], [-0.009, 2.923, 17.313], [-1.518, 5.746, 17.349], [-10.545, 5.745, 17.351], [-3.036, 2.93, 17.401], [-9.026, 2.929, 17.402], [-4.523, 5.773, 17.516], [-7.54, 5.771, 17.518], [-6.032, 2.984, 17.563], [-0.009, 4.815, 18.638], [-1.503, 1.995, 18.674], [-10.56, 1.995, 18.676], [-3.003, 4.817, 18.715], [-9.061, 4.814, 18.717], [-4.51, 2.027, 18.768], [-7.554, 2.027, 18.77], [-6.032, 4.823, 18.788], [-7.552, 3.893, 20.042], [-6.031, 1.071, 20.047], [-10.562, 3.88, 19.959], [-9.063, 1.058, 19.994], [-1.502, 3.881, 19.957], [-0.01, 1.048, 19.939], [-4.51, 3.894, 20.04], [-3.0, 1.059, 19.992], [-7.556, 5.784, 21.099], [-6.031, 2.946, 21.131], [-10.567, 5.773, 21.042], [-9.072, 2.942, 21.085], [-1.498, 5.774, 21.04], [-0.011, 2.937, 21.037], [-4.506, 5.785, 21.096], [-2.992, 2.943, 21.082], [-9.103, 4.775, 23.072], [-7.58, 1.923, 23.08], [-0.012, 4.765, 23.064], [-10.596, 1.913, 23.067], [-2.959, 4.775, 23.074], [-1.471, 1.914, 23.068], [-6.025, 4.792, 23.082], [-4.473, 1.923, 23.08], [-7.541, 5.778, 25.057], [-6.026, 2.945, 25.044], [-10.555, 5.778, 25.079], [-9.052, 2.945, 25.059], [-1.505, 5.778, 25.083], [-0.009, 2.945, 25.079], [-4.512, 5.778, 25.062], [-3.005, 2.946, 25.067], [-7.535, 3.885, 26.134], [-6.027, 1.055, 26.136], [-10.549, 3.887, 26.157], [-9.044, 1.056, 26.147], [-1.51, 3.888, 26.163], [-0.008, 1.056, 26.167], [-4.519, 3.886, 26.141], [-3.012, 1.056, 26.157], [-9.039, 4.827, 27.421], [-7.533, 1.998, 27.413], [-0.007, 4.828, 27.44], [-10.545, 1.998, 27.43], [-3.018, 4.827, 27.434], [-1.513, 1.998, 27.439], [-6.028, 4.827, 27.415], [-4.523, 1.998, 27.422], [-7.532, 5.766, 28.69], [-6.03, 2.936, 28.695], [-10.54, 5.767, 28.706], [-9.035, 2.935, 28.698], [-1.512, 5.768, 28.719], [-0.004, 2.937, 28.719], [-4.526, 5.768, 28.702], [-3.019, 2.938, 28.716], [-7.533, 3.883, 29.776], [-6.034, 1.049, 29.774], [-10.533, 3.882, 29.791], [-9.031, 1.048, 29.775], [-1.51, 3.884, 29.808], [0.003, 1.05, 29.794], [-4.532, 3.883, 29.791], [-3.024, 1.05, 29.793], [-9.016, 4.902, 31.788], [-7.543, 2.055, 31.788], [0.036, 4.899, 31.78], [-10.497, 2.044, 31.785], [-3.05, 4.899, 31.776], [-1.506, 2.033, 31.777], [-6.069, 4.904, 31.784], [-4.574, 2.043, 31.78], [-7.543, 3.886, 33.802], [-6.05, 1.049, 33.796], [-10.528, 3.881, 33.778], [-9.032, 1.048, 33.806], [-1.51, 3.882, 33.735], [0.006, 1.048, 33.764], [-4.548, 3.885, 33.761], [-3.031, 1.049, 33.754], [-7.542, 5.769, 34.9], [-6.045, 2.941, 34.876], [-10.535, 5.767, 34.869], [-9.036, 2.938, 34.889], [-1.511, 5.762, 34.82], [0.003, 2.936, 34.834], [-4.541, 5.768, 34.851], [-3.028, 2.937, 34.819]]}, "structure_relaxed_in_r2scan": {"lattice_angstrom": [[0.0, 5.667, 0.0], [-12.044, 0.0, 0.0], [-1.121, -0.015, 54.821]], "species": ["Ti", "Ti", "Ti", "Ti", "Ti", "Ti", "Ti", "Ti", "C", "C", "C", "C", "C", "C", "C", "C", "Ti", "Ti", "Ti", "Ti", "Ti", "Ti", "Ti", "Ti", "As", "As", "As", "As", "Ga", "Ga", "Ga", "Al", "Al", "Al", "As", "As", "As", "As", "As", "As", "Ga", "Ga", "Ga", "Al", "Al", "Al", "As", "As", "As", "Ga", "As", "Ga", "As", "Ga", "As", "Al", "Al", "Al", "As", "As", "As", "Ga", "As", "Ga", "As", "Ga", "As", "Al", "Al", "Al", "As", "As", "As", "Ga", "As", "Ga", "As", "Ga", "As", "Al", "Al", "Al", "As", "As", "As", "Ga", "As", "Ga", "As", "Ga", "As", "As", "As", "As", "Al", "Al", "Al", "Ga", "Ga", "Ga", "As", "As", "As", "As", "As", "As", "Al", "Al", "Al", "Ga", "Ga", "Ga", "As", "As", "As", "As", "Ti", "Ti", "Ti", "Ti", "Ti", "Ti", "Ti", "Ti", "C", "C", "C", "C", "C", "C", "C", "C", "Ti", "Ti", "Ti", "Ti", "Ti", "Ti", "Ti", "Ti", "C", "C", "C", "C", "C", "C", "C", "C", "Ti", "Ti", "Ti", "Ti", "Ti", "Ti", "Ti", "Ti", "Si", "Si", "Si", "Si", "Si", "Si", "Si", "Si", "Ti", "Ti", "Ti", "Ti", "Ti", "Ti", "Ti", "Ti", "C", "C", "C", "C", "C", "C", "C", "C", "Ti", "Ti", "Ti", "Ti", "Ti", "Ti", "Ti", "Ti", "C", "C", "C", "C", "C", "C", "C", "C", "Ti", "Ti", "Ti", "Ti", "Ti", "Ti", "Ti", "Ti", "Si", "Si", "Si", "Si", "Si", "Si", "Si", "Si", "Ti", "Ti", "Ti", "Ti", "Ti", "Ti", "Ti", "Ti", "C", "C", "C", "C", "C", "C", "C", "C"], "cartesian_positions_angstrom": [[-1.901, 4.835, -18.675], [-10.922, 4.844, -18.654], [-3.413, 2.018, -18.636], [-0.387, 2.024, -18.651], [-9.408, 2.012, -18.613], [-4.917, 4.843, -18.604], [-6.414, 2.024, -18.583], [-7.908, 4.843, -18.581], [-0.394, 3.916, -17.407], [-1.885, 1.08, -17.405], [-10.926, 1.092, -17.371], [-3.4, 3.904, -17.351], [-4.903, 1.095, -17.316], [-9.43, 3.899, -17.312], [-7.928, 1.084, -17.278], [-6.415, 3.905, -17.268], [-0.406, 5.738, -16.38], [-10.921, 2.977, -16.322], [-3.335, 5.812, -16.331], [-1.926, 2.983, -16.334], [-9.489, 5.788, -16.272], [-6.394, 5.806, -16.235], [-4.896, 2.949, -16.219], [-7.918, 2.933, -16.196], [-1.702, 4.798, -14.446], [-3.196, 1.838, -14.318], [-9.987, 1.782, -14.244], [-6.434, 1.862, -14.235], [-11.11, 4.882, -14.172], [-8.03, 5.135, -14.133], [-4.726, 5.27, -14.096], [-2.087, 3.084, -12.398], [-6.093, 2.796, -11.963], [-9.917, 2.691, -11.942], [-11.866, 4.106, -11.945], [-4.183, 4.293, -11.928], [-8.039, 4.25, -11.885], [-2.006, 1.512, -10.256], [-6.044, 1.402, -9.977], [-10.017, 1.335, -9.956], [-0.036, 5.682, -10.057], [-3.991, 5.747, -9.991], [-8.015, 5.646, -9.896], [-2.001, 2.789, -8.105], [-10.069, 2.841, -8.02], [-5.995, 2.853, -8.009], [-0.031, 4.256, -8.041], [-3.982, 4.256, -8.032], [-8.029, 4.196, -7.963], [-8.029, 0.0, -6.022], [-10.037, 1.422, -6.022], [-4.015, 0.0, -6.022], [-6.022, 1.422, -6.022], [0.0, 0.0, -6.022], [-2.007, 1.422, -6.022], [-10.037, 2.833, -4.015], [-6.022, 2.833, -4.015], [-2.007, 2.833, -4.015], [-8.029, 4.245, -4.015], [-4.015, 4.245, -4.015], [0.0, 4.245, -4.015], [-8.029, 0.0, -2.007], [-10.037, 1.422, -2.007], [-4.015, 0.0, -2.007], [-6.022, 1.422, -2.007], [0.0, 0.0, -2.007], [-2.007, 1.422, -2.007], [-10.037, 2.833, 0.0], [-6.022, 2.833, 0.0], [-2.007, 2.833, 0.0], [-8.029, 4.245, 0.0], [-4.015, 4.245, 0.0], [0.0, 4.245, 0.0], [-8.029, 0.0, 2.007], [-10.037, 1.422, 2.007], [-4.015, 0.0, 2.007], [-6.022, 1.422, 2.007], [0.0, 0.0, 2.007], [-2.007, 1.422, 2.007], [-10.037, 2.833, 4.015], [-6.022, 2.833, 4.015], [-2.007, 2.833, 4.015], [-8.029, 4.245, 4.015], [-4.015, 4.245, 4.015], [0.0, 4.245, 4.015], [-8.029, 0.0, 6.022], [-10.037, 1.422, 6.022], [-4.015, 0.0, 6.022], [-6.022, 1.422, 6.022], [0.0, 0.0, 6.022], [-2.007, 1.422, 6.022], [-0.0, 4.214, 7.973], [-4.036, 4.253, 8.035], [-8.008, 4.252, 8.034], [-2.024, 2.846, 8.016], [-10.021, 2.846, 8.016], [-6.022, 2.806, 8.07], [-0.0, 5.643, 9.927], [-3.985, 5.701, 10.023], [-8.06, 5.701, 10.022], [-1.976, 1.392, 9.984], [-10.069, 1.392, 9.984], [-6.022, 1.451, 10.158], [-0.0, 4.205, 11.886], [-3.844, 4.259, 11.982], [-8.203, 4.256, 11.978], [-10.112, 2.753, 11.995], [-1.936, 2.755, 11.995], [-6.022, 3.081, 12.07], [-0.022, 4.982, 14.184], [-3.033, 4.976, 14.237], [-8.999, 4.98, 14.235], [-1.828, 1.845, 14.31], [-10.214, 1.848, 14.312], [-6.032, 5.079, 14.47], [-6.019, 2.537, 14.464], [-0.004, 1.068, 16.271], [-1.548, 3.834, 16.3], [-10.506, 3.835, 16.301], [-7.502, 3.922, 16.423], [-4.552, 3.924, 16.424], [-3.033, 1.036, 16.405], [-9.021, 1.035, 16.406], [-6.027, 1.04, 16.519], [-0.004, 2.91, 17.338], [-1.516, 5.752, 17.365], [-10.538, 5.752, 17.366], [-3.02, 2.918, 17.41], [-9.034, 2.918, 17.41], [-4.526, 5.76, 17.492], [-7.528, 5.759, 17.492], [-6.026, 2.96, 17.515], [-0.005, 4.813, 18.643], [-1.499, 1.982, 18.679], [-10.555, 1.982, 18.679], [-3.001, 4.815, 18.711], [-9.053, 4.815, 18.712], [-4.514, 2.006, 18.747], [-7.539, 2.005, 18.748], [-6.027, 4.816, 18.77], [-7.544, 3.889, 20.012], [-6.027, 1.058, 20.018], [-10.554, 3.88, 19.951], [-9.052, 1.051, 19.976], [-1.499, 3.881, 19.95], [-0.005, 1.052, 19.939], [-4.509, 3.889, 20.012], [-3.002, 1.052, 19.974], [-7.545, 5.77, 21.07], [-6.026, 2.934, 21.089], [-10.557, 5.761, 21.027], [-9.056, 2.935, 21.046], [-1.497, 5.762, 21.027], [-0.005, 2.93, 21.03], [-4.508, 5.772, 21.067], [-2.996, 2.936, 21.047], [-9.069, 4.838, 23.081], [-7.579, 1.97, 23.086], [-0.003, 4.802, 23.077], [-10.538, 1.95, 23.075], [-2.993, 4.845, 23.08], [-1.518, 1.943, 23.075], [-6.028, 4.808, 23.087], [-4.467, 1.964, 23.086], [-7.536, 5.77, 25.098], [-6.027, 2.934, 25.089], [-10.549, 5.77, 25.108], [-9.045, 2.94, 25.102], [-1.507, 5.768, 25.108], [-0.006, 2.931, 25.097], [-4.52, 5.769, 25.101], [-3.01, 2.938, 25.104], [-7.533, 3.89, 26.172], [-6.027, 1.059, 26.171], [-10.547, 3.89, 26.18], [-9.04, 1.058, 26.182], [-1.508, 3.89, 26.182], [-0.006, 1.058, 26.185], [-4.521, 3.889, 26.174], [-3.015, 1.058, 26.184], [-9.038, 4.828, 27.451], [-7.533, 1.998, 27.447], [-0.006, 4.825, 27.456], [-10.544, 1.996, 27.453], [-3.015, 4.827, 27.454], [-1.511, 1.994, 27.457], [-6.028, 4.826, 27.45], [-4.522, 1.995, 27.45], [-7.534, 5.764, 28.722], [-6.03, 2.932, 28.723], [-10.543, 5.765, 28.727], [-9.036, 2.933, 28.723], [-1.51, 5.764, 28.731], [-0.005, 2.933, 28.73], [-4.524, 5.765, 28.723], [-3.018, 2.931, 28.731], [-7.533, 3.892, 29.804], [-6.032, 1.053, 29.798], [-10.542, 3.885, 29.8], [-9.034, 1.057, 29.8], [-1.512, 3.887, 29.816], [-0.002, 1.053, 29.804], [-4.523, 3.883, 29.801], [-3.019, 1.051, 29.805], [-9.053, 4.85, 31.83], [-7.539, 2.033, 31.835], [0.028, 4.855, 31.822], [-10.516, 2.006, 31.832], [-3.043, 4.859, 31.819], [-1.504, 1.998, 31.819], [-6.02, 4.85, 31.826], [-4.555, 1.998, 31.821], [-7.538, 3.893, 33.869], [-6.046, 1.056, 33.864], [-10.529, 3.888, 33.86], [-9.029, 1.056, 33.872], [-1.508, 3.885, 33.82], [0.01, 1.054, 33.846], [-4.538, 3.885, 33.847], [-3.026, 1.053, 33.836], [-7.537, 5.768, 34.957], [-6.039, 2.937, 34.942], [-10.535, 5.768, 34.94], [-9.032, 2.937, 34.956], [-1.508, 5.764, 34.895], [0.004, 2.936, 34.91], [-4.534, 5.767, 34.92], [-3.02, 2.934, 34.897]]}}], "notes_on_the_results": {"notes": ["the chemical potentials given are in the middle of the range that the two crystals allow; the search could add or remove atoms at those, as if from a reservoir, and the interface energy includes what that gained; had the two crystals been their only source, with pure elements left over, the same cells would give about 1.6 J/m², or less if those elements reacted in turn"]}, "run_times": ["structure search with the learned potential PET-MAD, 3 runs (228 to 296 atoms): 1,046 to 1,461 s each on 16 vCPUs (AMD EPYC, Intel Xeon).", "r²SCAN relaxation in our DFT code (296 atoms): 581 s on 60 vCPUs (AMD EPYC).", "r²SCAN single point in our DFT code (296 atoms): 637 s on 60 vCPUs (AMD EPYC).", "r²SCAN relaxation in our DFT code (228 atoms): 666 s on 16 vCPUs (Intel Xeon).", "r²SCAN single point in our DFT code (228 atoms): 245 s on 60 vCPUs (AMD EPYC)."]}